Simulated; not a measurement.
{"formula": "Hf2IrGa2", "space_group": "P4/mnc", "property": "Mössbauer parameters", "of": {"nucleus": "193Ir"}, "method": {"name": "r²SCAN", "program": "dft", "known_error": "These runs use's own PAW data, which differ from the ground state's."}, "notes": ["Spin–orbit coupling is left out, which can move the gradients at and beside Hf and Ir. In our tests it moved some heavy elements' by next to nothing, and Bi's in Bi₂Se₃ by over half."], "values": {"sites": {"Ir": {"isomer_shift_mm_per_s": -0.14, "quadrupole_splitting_mm_per_s": 0.82, "Vzz_1e21_V_per_m2": 5.31, "asymmetry": 0, "Vzz_axis": "along c"}}}, "structure": {"cell": {"a": 6.567, "c": 7.92}, "sites": [["Hf", "8h", 0.1702, 0.3258, 0], ["Ir", "4e", 0, 0, 0.2972], ["Ga", "8g", 0.1333, 0.6333, 0.25]], "relaxed_in": "r²SCAN", "starting_structure": "a calculated one from the Alexandria database"}, "ground_state": {"method": "r²SCAN", "program": "dft", "energy_above_hull_meV_per_atom": 19, "magnetic_order": "none"}, "notes_on_the_results": {"notes": ["The parameters are for atoms at rest. Velocities are for the γ ray of 73 keV. The splitting has the sign of eQVzz, for the ground level's tabulated quadrupole moment Q of +751 mb (Stone, IAEA, INDC(NDS)-0833, 2021).", "By Löwdin's projections in the DFT code, Ir's d orbitals hold 7.93 electrons, and dxy + dx²−y² − (dxz + dyz)/2 − dz² is −0.12, with z along the axis of Vzz. These counts move charge from anions to cations, so they compare only between sites with like neighbours, and to about 0.03 electron. A positive imbalance makes Vzz more positive, but uneven p orbitals, which aren't counted, often outweigh it.", "The isomer shift is against Ir metal, from the density at the nucleus by a straight line that is fitted to the measured shifts of 7 sites. So few sites make the known error itself unsure, and five of them are complex ions, which we calculated in salts of our own choice."]}, "run_times": {"this_property": ["r²SCAN single point with electric field gradients (20 atoms, 588 k-points): 3.9 min on 4 vCPUs (Intel Xeon).", "r²SCAN single point with electric field gradients on a coarser k-mesh as a check (20 atoms, 256 k-points): 58 s on 4 vCPUs (Intel Xeon).", "r²SCAN single point (20 atoms, 256 k-points): 23 s on 16 vCPUs (AMD EPYC).", "Together these used 25 vCPU-minutes."]}}